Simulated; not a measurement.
{"formula": "MgZnTe2", "space_group": "Pnma", "property": "relaxed structure and formation energy", "method": {"name": "r²SCAN+rVV10", "program": "dft"}, "notes": ["A learned potential took the relaxation's first steps, and DFT finished it. No distortion of lower symmetry was looked for, except any that an order of spins or orbitals brings, so the crystal may be unstable against one.", "The values with spin–orbit coupling rest on a further run, with no atom moved. All the others leave it out.", "The hull is built from a list of measured and predicted phases of these elements, in the same method. Most of those were relaxed by a learned potential and then loosely by DFT, which in a few left the potential's cell as it was.", "A label such as Te1 counts that element's sites, in the structure's order.", "The formation energy is relative to hcp Mg, hcp Zn and trigonal Te.", "The gap in r²SCAN+rVV10 is typically 20 to 30% too narrow, by our tests.", "With spin–orbit coupling a gap in r²SCAN+rVV10 is usually too narrow, so it needn't be nearer the real one than the gap without."], "structure": {"cell": {"a": 11.2, "b": 4.424, "c": 11.513}, "sites": [["Mg", "4c", 0.0399, 0.25, 0.1249], ["Zn", "4c", 0.1137, 0.25, 0.5491], ["Te", "4c", 0.3453, 0.25, 0.5339], ["Te", "4c", 0.4765, 0.25, 0.1437]], "relaxed_in": "r²SCAN+rVV10", "before_relaxation": {"source": "a calculated one from the Alexandria database", "space_group": "Pnma", "cell": {"a": 11.372, "b": 4.498, "c": 11.647}, "sites": [["Mg", "4c", 0.037, 0.25, 0.1261], ["Zn", "4c", 0.1162, 0.25, 0.5486], ["Te", "4c", 0.3484, 0.25, 0.5376], ["Te", "4c", 0.4757, 0.25, 0.1416]]}}, "values": {"formation_energy_eV_per_atom": -0.637, "energy_above_hull_meV_per_atom": 144, "cohesive_energy_eV_per_atom": 2.76, "band_gap_eV": 2.1, "gap_is_direct": false, "least_direct_gap_eV": 2.15, "density_g_per_cm3": 4.02, "volume_Å3_per_atom": 35.65, "magnetic_order": "none", "formation_energy_with_spin_orbit_eV_per_atom": -0.629, "band_gap_with_spin_orbit_eV": 1.93, "least_direct_gap_with_spin_orbit_eV": 1.99, "dimensions_of_bonding": 3, "is_polar": false, "nearest_neighbours_Å": {"Zn–Te": 2.6, "Mg–Te": 2.76}, "neighbours": {"Mg": "4 Te (3 at 2.76 and 1 at 2.84 Å) [MgTe₄, with angles of 96, 106, 115 and 119°]", "Zn": "4 Te (1 at 2.60, 2 at 2.66 and 1 at 2.70 Å) [ZnTe₄ tetrahedron, angles 97 to 121°]", "Te1": "1 Zn at 2.60 Å and 3 Mg (2 at 2.76 and 1 at 2.84 Å)", "Te2": "3 Zn (2 at 2.66 and 1 at 2.70 Å) and 1 Mg at 2.76 Å"}, "shortest_distances_of_other_pairs_Å": {"Zn–Zn": 3.56, "Mg–Mg": 3.74}, "lowest_mixture_of_other_formulas": [{"formula": "MgTe", "space_group": "P6_3mc", "share_of_atoms": 0.5, "formation_energy_eV_per_atom": -1.029, "structure_is_from": "the Materials Project"}, {"formula": "ZnTe", "space_group": "F-43m", "share_of_atoms": 0.5, "formation_energy_eV_per_atom": -0.534, "structure_is_from": "the Materials Project"}], "energy_above_that_mixture_meV_per_atom": 144}, "notes_on_the_results": {"notes": ["Through its 4 Te, Mg shares edges with 2 Mg, and corners with 2 Mg (Mg–Te–Mg 106°) and 6 Zn. Through its 4 Te, Zn shares edges with 2 Zn, and corners with 6 Mg and 2 Zn (Zn–Te–Zn 112°).", "Another structure of this formula, one from Alexandria in space group I-42d, lies 128 meV per atom below the crystal. That structure has a formation energy of −0.766 eV per atom and 30.5 Å³ per atom, and is listed with 8 atoms in its primitive cell. On its own mesh of k-points, that structure's gap is 2.5 eV in r²SCAN+rVV10.", "No moments survive from a start with parallel spins.", "The band gap is indirect, from Γ to a point near k = (0.28, 0, 0). At their nearest, the two edges' k-points lie 0.16 Å⁻¹ apart. The least direct gap lies at a point near k = (0.17, 0, 0). Here k is in the reciprocal axes of the conventional cell."], "on_the_method": {"known_error": "On compounds with a large volume per atom in our tests, it missed measured formation enthalpies by 0.06 eV per atom and volumes by 1.7% on average. Its competing phases and elements may have used any of our builds. Put on one zero, their energies agreed within 0.13 meV per atom in nine of ten, but about one magnetic run in fifty ended in another state."}}, "run_times": {"relaxation_and_ground_state": ["The learned potential PET-MAD, first guess at the structure, which DFT may not use (16 atoms): 12 s on 4 vCPUs (Intel Xeon).", "r²SCAN+rVV10 single point, 2 runs (16 atoms): 12 s (12 k-points) and 37 s (20 k-points, spin-polarised) on 4 vCPUs (Intel Xeon).", "r²SCAN+rVV10 relaxation, 2 runs (16 atoms): 11 s (20 k-points, 6 steps) and 24 s (84 k-points, 4 steps) on 16 vCPUs (Intel Xeon).", "r²SCAN+rVV10 single point with band energies, 2 runs (16 atoms, 20 k-points): 12 s (bands at 19 k-points) and 31 s (bands at 55 k-points) on 16 vCPUs (Intel Xeon).", "r²SCAN+rVV10+SOC single point with band energies, 2 runs (16 atoms, 12 k-points): 29 s (bands at 15 k-points) and 44 s (with a search for the band edges over many further k-points) on 16 vCPUs (Intel Xeon).", "Together these used 44 vCPU-minutes."]}}